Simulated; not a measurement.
{"formula": "K2S5", "space_group": "P2_12_12_1", "property": "electronic permittivity and Born charges", "method": {"name": "HSE06 perturbation theory, with the ions held, on the structure from r²SCAN+rVV10", "program": "dft", "known_error": "In our tests of HSE06 on 19 crystals without moments, the electronic permittivity was typically 2% from the measured one, and at worst 35% too low."}, "notes": ["The indices and the reflectance, at normal incidence, hold well below the gap and above the vibrations, and the polarisability is by Clausius and Mossotti's relation. A single permittivity is a mean over directions, and the single index and the reflectance follow from the mean electronic permittivity. The principal indices are listed lowest first, and the birefringence is their spread.", "Tensors have x along a and y in the plane of a and b, and a Born tensor is that of the atom at its site's listed position, with a row for each direction of the field. An element's sites are numbered in the structure's order.", "The structure's stability wasn't tested in HSE06.", "The remaining notes are on the crystal's structure and ground state.", "The gap in r²SCAN+rVV10 is typically 20 to 30% too narrow, by our tests."], "caution": "The crystal's structure or ground state is in some doubt; see the notes after the results.", "values": {"electronic_permittivity": 3.93, "refractive_index": 1.98, "principal_refractive_indices": [1.932, 1.959, 2.053], "birefringence": 0.12, "reflectance_below_the_gap": 0.108, "electronic_polarisability_Å3_per_formula_unit": 21.0, "electronic_permittivity_tensor": [[4.21, 0, 0], [0, 3.73, 0], [0, 0, 3.84]], "born_charges_e": [{"site": "K1", "mean": 1.25, "tensor": [[1.18, -0.09, -0.03], [-0.13, 1.26, 0.14], [0.11, 0.01, 1.31]]}, {"site": "K2", "mean": 1.19, "tensor": [[1.23, -0.04, -0.05], [0.02, 1.17, -0.14], [-0.05, -0.04, 1.18]]}, {"site": "S1", "mean": -1.01, "tensor": [[-1.24, -0.14, 0.07], [0.47, -0.83, -0.05], [0.01, -0.03, -0.97]]}, {"site": "S2", "mean": -0.02, "tensor": [[-0.33, 0.27, 0.24], [0.37, 0.43, -0.16], [0.19, -0.09, -0.16]]}, {"site": "S3", "mean": -0.09, "tensor": [[-0.09, -0.43, -0.45], [0.08, -0.62, -0.16], [-0.56, 0.02, 0.46]]}, {"site": "S4", "mean": -1.12, "tensor": [[-1.12, -0.21, 0.3], [0.19, -0.77, -0.39], [0.3, 0.14, -1.46]]}, {"site": "S5", "mean": -0.2, "tensor": [[0.38, -0.19, -0.12], [0.1, -0.63, -0.16], [0.07, 0.22, -0.36]]}]}, "structure": {"cell": {"a": 6.388, "b": 6.597, "c": 16.879}, "sites": [["K", "4a", 0.0832, 0.2466, 0.1611], ["K", "4a", 0.1148, 0.4155, 0.512], ["S", "4a", 0.0548, 0.7497, 0.159], ["S", "4a", 0.055, 0.6137, 0.801], ["S", "4a", 0.0744, 0.363, 0.8754], ["S", "4a", 0.087, 0.9175, 0.5216], ["S", "4a", 0.2462, 0.838, 0.8488]], "relaxed_in": "r²SCAN+rVV10", "starting_structure": "a calculated one from the Materials Project"}, "ground_state": {"method": "r²SCAN+rVV10", "program": "dft", "energy_above_hull_meV_per_atom": 0, "magnetic_order": "none"}, "notes_on_the_results": {"notes": ["The remaining notes are on the crystal's structure and ground state.", "Only estimates put some other structures of this formula higher, so one may still be lower. They rest partly on a stored DFT result in the DFT code's r²SCAN, shifted by a fit to the scale of the DFT code's r²SCAN+rVV10, and partly on a structure that a learned potential relaxed, and DFT didn't."]}, "run_times": {"this_property": ["HSE06 single point (28 atoms, 8 k-points): 52 s on 16 vCPUs (Intel Xeon).", "HSE06 DFPT permittivity and Born charges with their ground state (28 atoms, 8 k-points, further k-points of its own for the field's response): 3.0 min on 32 vCPUs (Intel Xeon).", "Together these used 1.9 vCPU-hours."]}}